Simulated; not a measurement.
{"formula": "Ca4PdO6", "space_group": "R-3c", "property": "core-level shift in X-ray photoemission", "of": {"line": "Ca 2p", "reference": "calcium, in space group 225"}, "method": {"name": "r²SCAN without spin–orbit coupling, with a core electron taken out of one atom in a supercell of 44 atoms, and the valence electrons relaxed (ΔSCF). Our own script subtracts the reference crystal's result", "program": "VASP 6.6.1, with our DFT code and pydefect 0.10.1 for a charged supercell's images", "known_error": "In our tests on 16 lines of oxides with a gap, 11 shifts were 0.4 to 1.5 eV above the measured ones, by 1.1 on average, and the others, which were Ti's and those of the narrow-gap Bi₂O₂Se, were up to 0.8 below them."}, "notes": ["The hole leaves the supercell charged. The screening part includes a correction of +0.54 eV for its periodic images, with the electrons' permittivity of 4.6 to 4.9 that our DFT code gives in r²SCAN.", "Counted from the valence band's top, as the known error's measurements of such crystals are too, a shift tells as much of that top as of the atom's charge. Counted from the Fermi level, as most spectra are, the line would lie higher by up to that top's real distance from the conduction band. The top is r²SCAN's, whose error differs between kinds of state, so a small shift between two crystals with unlike tops may be the functional's.", "The sites of Ca are numbered as the structure lists them, and a value without a site is the mean over its atoms.", "A positive shift is a higher binding energy than the reference's. The initial-state part is from the level's depth in the ground state, and the screening part is positive where the hole is screened less well than in the reference. Satellites, vibrations and surfaces are left out.", "The level's depth is from the crystal's own cell, and the screening part from two runs of the supercell with the same settings, with the hole and without. There the hole's atom is a species of its own, and the others may have softer PAW files.", "The reference was calculated at its measured structure.", "The remaining notes are on the crystal's structure and ground state.", "In our tests on compounds of Rh, Ir, Pd, Pt or Au with oxygen or a halogen, the gap in r²SCAN was typically 30 to 50% narrower than HSE06's, which may itself be too wide."], "structure": {"cell": {"a": 9.28, "c": 11.182}, "sites": [["Ca", "6a", 0, 0, 0.25], ["Ca", "18e", 0.3662, 0, 0.25], ["Pd", "6b", 0, 0, 0], ["O", "36f", 0.0331, 0.1917, 0.3957]], "relaxed_in": "r²SCAN", "starting_structure": "a calculated one from the Materials Project"}, "values": {"binding_energy_from_the_valence_band_top_eV": 344.21, "binding_energy_shift_eV": -1.99, "initial_state_part_eV": -4.31, "screening_part_eV": 2.32, "binding_energy_from_the_valence_band_top_by_site_eV": {"Ca1": 343.52, "Ca2": 344.44}, "binding_energy_shift_by_site_eV": {"Ca1": -2.68, "Ca2": -1.76}, "initial_state_part_by_site_eV": {"Ca1": -4.95, "Ca2": -4.1}, "screening_part_by_site_eV": {"Ca1": 2.27, "Ca2": 2.34}, "counted_from": "the valence band's top", "reference_counted_from": "the Fermi level"}, "ground_state": {"method": "r²SCAN", "program": "our DFT code", "energy_above_hull_meV_per_atom": 0, "magnetic_order": "none"}, "run_times": {"this_property": ["Our DFT code, r²SCAN DFPT permittivity and Born charges with their ground state (22 atoms, 80 k-points, 80-point k-mesh for the density and further k-points of its own for the field's response): 22 s on 16 vCPUs (AMD EPYC).", "pydefect, image-charge correction: 1 s on 4 vCPUs (Intel Xeon).", "Its runs, timed or not, include those on its reference."]}}